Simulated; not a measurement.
{"formula": "Rb6IBr5", "space_group": "C2/m", "property": "refractive index and optical absorption", "method": {"name": "r²SCAN+rVV10 by independent particles, moved to HSE06's gap, without excitons, local fields, phonons or spin–orbit coupling", "program": "dft", "known_error": "In our tests on 54 crystals with direct gaps over 1.2 eV, it missed the refractive index measured below the gap by 3% on average, while Abbe numbers were about a quarter too high, and absorption near the edge was often only half the measured."}, "notes": ["The onsets rest on HSE06's gap, which is too narrow in such halides, and leave out excitons, which lower a real edge and so take back part of that error. In our tests on five, that gap lay from 1.5 eV under the measured edge of absorption to 0.3 above it.", "The remaining notes are on the crystal's structure and ground state.", "The gap of a halide in r²SCAN+rVV10 is typically 25 to 35% too narrow, by our tests.", "With spin–orbit coupling a gap in r²SCAN+rVV10 is usually too narrow, so it needn't be nearer the real one than the gap without."], "caution": "Some of these results are doubtful; see the notes after them.", "structure": {"cell": {"a": 8.484, "b": 14.69, "c": 8.481, "beta": 109.51}, "sites": [["Rb", "4i", 0.2596, 0, 0.7449], ["Rb", "8j", 0.2421, 0.3276, 0.7439], ["I", "2a", 0, 0, 0], ["Br", "2d", 0, 0.5, 0.5], ["Br", "4g", 0, 0.3328, 0], ["Br", "4h", 0, 0.1631, 0.5]], "relaxed_in": "r²SCAN+rVV10", "starting_structure": "a calculated one from the Alexandria database"}, "values": {"refractive_index_at_long_wavelengths": 1.62, "electronic_permittivity": 2.63, "refractive_index_at_589_nm": 1.65, "birefringence_at_long_wavelengths": 0.0, "birefringence_at_589_nm": 0.0, "abbe_number": 35, "onset_of_direct_absorption_at_1_per_μm_eV": 5.24, "onset_above_band_gap_eV": 0.04, "onset_of_direct_absorption_at_10_per_μm_eV": 6.22, "direct_absorption_at_589_nm_per_μm": 0, "efficiency_of_an_ideal_solar_cell_0.5_μm_thick_by_direct_absorption_percent": 0.0}, "ground_state": {"method": "r²SCAN+rVV10", "program": "dft", "energy_above_hull_meV_per_atom": 7, "magnetic_order": "none"}, "notes_on_the_results": {"notes": ["Every transition is moved up by 0.59 eV, which makes the least direct gap 5.19 eV, as in HSE06. That is also its band gap.", "The transition across r²SCAN+rVV10's least direct gap, at Γ, is allowed: its Kane energy 2|p|²/m is 4.82 eV, as a mean over polarisations. That is summed over the 3 transitions within about 0.03 eV of the lowest.", "The polarisations' onsets lie close together: their spread, from where one reaches 1 per μm to where all do, is 0.03 eV.", "Up to 12 eV, the mean ε₂, smoothed by 0.1 eV, has peaks of 3.8 at 8.0 eV and 3.6 at 10.4 eV.", "Spin–orbit coupling, which is left out, narrows the least direct gap by 0.26 eV, and may move the onsets by as much."]}, "run_times": {"this_property": ["HSE06 single point with band energies (12 atoms, 18 k-points, bands at 4 k-points): 20 s on 16 vCPUs (Intel Xeon).", "r²SCAN+rVV10 single point with independent-particle optics (12 atoms, 36 k-points, 136 bands, k·p interpolation between the k-points): 89 s on 4 vCPUs (Intel Xeon).", "r²SCAN+rVV10 single point with independent-particle optics (12 atoms, 36 k-points, 1 k-point for the optics, 44 empty bands): 49 s on 4 vCPUs (Intel Xeon).", "Together these used 15 vCPU-minutes."]}}